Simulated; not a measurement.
{"formula": "C12H16MgO8", "space_group": "P2_1/c", "property": "orbital make-up of the electronic states", "method": {"name": "r²SCAN+rVV10, with Löwdin's projections of the states", "program": "our DFT code", "known_error": "In our tests on 61 crystals, our DFT code and VASP agreed within 0.05 eV on a centre and 1 point on a share nine times in ten, but another choice of orbitals often changes a share by 10 to 60% of itself, and typically moves a centre by 0.1 eV, or by 0.3 for an early metal's d and 0.7 for a metal's p."}, "notes": ["Our DFT code projects the states on free atoms' orbitals, made orthogonal by Löwdin's method, and our own script averages over energy, so counts and shares are approximate.", "A shell's centre is the mean energy of the middle 80% of its filled states, over all its element's atoms, and its marks are the means around their 10% and 90% points. Its count includes its share of the bonds, so a formally empty shell has one too.", "What a shell has below the lowest energy that is counted, as in the 2s bands of N, O and F, is left out, so its count can be short.", "Energies are from the valence-band top, and states are counted down to −12 eV. A shell may have gaps between its marks, so its centre is a mean and needn't be a level. Weight in a distant band can pull a mark far out, and the centre too.", "The shares of the highest filled and the lowest empty state are means over any states that are degenerate with them. Those within 0.3 eV can differ, since a flatter band nearby can outweigh that state.", "The rest of the states lies in shells that aren't named, such as most elements' outer s, or in no orbital, as between the atoms. Most metals' empty p shells aren't projected on, so their neighbours' counts and shares take in part of that weight.", "The remaining notes are on the crystal's structure and ground state.", "The gap in r²SCAN+rVV10 is typically 20 to 30% too narrow, by our tests."], "caution": "The crystal's structure or ground state is in some doubt; see the notes after the results.", "structure": {"cell": {"a": 11.954, "b": 7.652, "c": 7.041, "beta": 92.95}, "sites": [["Mg", "2a", 0, 0, 0], ["H", "4e", 0.0917, 0.1775, 0.2608], ["H", "4e", 0.1996, 0.6045, 0.9134], ["H", "4e", 0.2065, 0.1935, 0.5426], ["H", "4e", 0.2345, 0.6973, 0.5334], ["H", "4e", 0.2601, 0.0942, -0.0019], ["H", "4e", 0.2915, 0.1991, 0.221], ["H", "4e", 0.366, 0.6904, 0.818], ["H", "4e", 0.4549, 0.1115, 0.8169], ["C", "4e", 0.1058, 0.648, 0.1567], ["C", "4e", 0.2142, 0.6647, 0.0544], ["C", "4e", 0.228, 0.1802, 0.1059], ["C", "4e", 0.3979, 0.542, 0.0757], ["C", "4e", 0.4233, 0.6052, 0.8973], ["C", "4e", 0.475, 0.0626, 0.678], ["O", "4e", 0.0257, 0.753, 0.603], ["O", "4e", 0.1017, 0.5348, 0.284], ["O", "4e", 0.1306, 0.0981, 0.1758], ["O", "4e", 0.3004, 0.5767, 0.1618]], "relaxed_in": "r²SCAN+rVV10", "starting_structure": "a measured one from the Crystallography Open Database"}, "values": {"filled_shells": {"H 1s": {"electrons_per_atom": 0.6, "centre_eV": -5.66, "lower_mark_eV": -8.9, "upper_mark_eV": -2.6}, "C 2p": {"electrons_per_atom": 2.6, "centre_eV": -5.59, "lower_mark_eV": -9.2, "upper_mark_eV": -1.7}, "O 2p": {"electrons_per_atom": 4.6, "centre_eV": -4.37, "lower_mark_eV": -8.3, "upper_mark_eV": -1.7}}, "shares_within_0.3_eV_of_the_valence_band_top_percent": {"C 2p": 61, "O 2p": 34, "H 1s": 4, "the rest": 1}, "shares_within_0.3_eV_of_the_conduction_band_bottom_percent": {"C 2p": 86, "O 2p": 3, "H 1s": 2, "the rest": 8}, "shares_of_the_highest_filled_state_percent": {"C 2p": 61, "O 2p": 34, "H 1s": 4, "the rest": 1}, "shares_of_the_lowest_empty_state_percent": {"C 2p": 86, "O 2p": 3, "H 1s": 2, "the rest": 9}}, "ground_state": {"method": "r²SCAN+rVV10", "program": "our DFT code", "energy_above_hull_meV_per_atom": 192, "magnetic_order": "none"}, "notes_on_the_results": {"notes": ["The remaining notes are on the crystal's structure and ground state.", "Its volume ends 6% smaller than in the measured structure from which it began."]}, "run_times": {"this_property": ["Our DFT code, r²SCAN+rVV10 single point with density of states (74 atoms, 48 k-points, 320-point k-mesh for the density of states): 1.8 min on 16 vCPUs (AMD EPYC)."]}}